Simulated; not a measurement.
{"formula": "RbCu2VS4", "space_group": "Ama2", "property": "the gap and the moments in a hybrid functional", "method": {"name": "a hybrid functional, starting from the crystal as relaxed in r²SCAN", "program": "dft", "settings": {"hybrid": "B3LYP"}, "run_in": "B3LYP", "as_run": ["The DFT code calculated the crystal as relaxed in r²SCAN, with no atom moved, in B3LYP, which has 20% exact exchange at every range, with parameters fitted to molecules."], "in_general": "Bands and any moments are made self-consistent in the hybrid from the ground state's magnetic order, with atoms held and without spin–orbit coupling. The less a crystal screens, the more exact exchange it needs. In our tests against 125 nonmagnetic solids' measured gaps, HSE06 was mostly nearer where PBE0 gave under 5 eV, which averaged 0.5 too wide. PBE0 was nearer above. Beyond 6.5 eV both fell short. The DFT code gives the levels and the moments, and our own scripts find the band edges among them."}, "notes": ["The DFT code calculated the crystal as relaxed in r²SCAN, with no atom moved, in B3LYP, which has 20% exact exchange at every range, with parameters fitted to molecules."], "values": {"band_gap_by_B3LYP_in_eV": 2.51}, "structure": {"cell": {"a": 7.404, "b": 18.397, "c": 5.391}, "sites": [["Rb", "4b", 0.25, 0.1826, 0], ["Cu", "4a", 0, 0, 0.2629], ["Cu", "4b", 0.25, 0.396, 0.2464], ["V", "4b", 0.25, 0.3934, 0.7468], ["S", "4b", 0.25, 0.2991, 0.5096], ["S", "4b", 0.25, 0.4927, 0.5137], ["S", "8c", 0.0095, 0.3942, 0.9814]], "relaxed_in": "r²SCAN", "starting_structure": "a measured one from the Crystallography Open Database"}, "notes_on_the_results": {"notes": ["Band gap (B3LYP): 2.51 eV, indirect, from the zone-boundary point k = (0, 0.5, 0.5) to Γ. The least direct gap is 2.60 eV, at the zone-boundary point k = (0, 0.5, 0.5). r²SCAN's own gap is 1.28 eV, and its least direct gap is 1.39 eV. Here k is in the reciprocal axes of the conventional cell."]}, "run_times": {"this_calculation": ["B3LYP single point with band energies (16 atoms, 48 k-points, bands at 1 k-point): 78 s on 16 vCPUs (Intel Xeon)."]}}